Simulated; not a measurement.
{"formula": "NiP3O9", "space_group": "Pccn", "property": "Bader charges", "method": {"name": "r²SCAN+U (U = 2.4 eV on Ni), with Bader's analysis of the density", "program": "our DFT code", "known_error": "In our tests on over 100 crystals, our DFT code's and VASP's mean charges of an element differed by 0.01 e in the median, and by about 0.3 e at most, in perchlorates, where our DFT code's match a calculation with all the electrons."}, "notes": ["Sites are numbered by element in the order of the structure's list, and are given only where an element's atoms differ by 0.05 e or more.", "A Bader charge is not an oxidation state: in a salt it's usually smaller, and in an alloy it also counts how the atoms share the space.", "Our own script averages the atoms' charges, and gives any maximum of the density on a bond between two like atoms of a non-metal or metalloid to those atoms.", "The remaining notes are on the crystal's structure and ground state.", "In our tests on oxides, the gap in r²SCAN with a U missed measured ones by 0.5 eV on average, and was about as often too wide as too narrow.", "r²SCAN+U can choose the wrong magnetic order, or give one to a crystal that really has none."], "structure": {"cell": {"a": 6.326, "b": 10.496, "c": 9.435}, "sites": [["Ni", "4a", 0, 0, 0], ["P", "4c", 0.25, 0.25, 0.075], ["P", "8e", 0.1362, 0.6329, 0.7872], ["O", "4d", 0.25, 0.75, 0.2092], ["O", "8e", 0.0916, 0.1908, 0.6846], ["O", "8e", 0.1135, 0.5243, 0.6844], ["O", "8e", 0.1507, 0.1523, 0.9809], ["O", "8e", 0.2425, 0.6004, 0.9221]], "relaxed_in": "r²SCAN+U (U = 2.4 eV on Ni)", "starting_structure": "a calculated one from the Alexandria database"}, "values": {"mean_charges_e": {"Ni": 1.65, "P": 3.9, "O": -1.48}, "charges_of_unlike_sites_e": {"O1": -1.59, "O2": -1.6, "O3": -1.4, "O4": -1.4, "O5": -1.47}, "mean_basin_volumes_Å3": {"Ni": 7.4, "P": 2.8, "O": 15.3}}, "ground_state": {"method": "r²SCAN+U", "program": "our DFT code", "energy_above_hull_meV_per_atom": 48, "magnetic_order": "antiferromagnetic"}, "run_times": {"this_property": ["Our DFT code, r²SCAN+U single point with Bader charges (52 atoms, 60 k-points, spin-polarised): 2.1 min on 16 vCPUs (AMD EPYC)."]}}